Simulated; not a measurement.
{"formula": "La", "space_group": "Fm-3m", "property": "Bader charges", "method": {"name": "r²SCAN, with Bader's analysis of the density", "program": "our DFT code", "known_error": "In our tests on over 100 crystals, our DFT code's and VASP's mean charges of an element differed by 0.01 e in the median, and by about 0.3 e at most, in perchlorates, where our DFT code's match a calculation with all the electrons."}, "notes": ["A Bader charge is not an oxidation state: in a salt it's usually smaller, and in an alloy it also counts how the atoms share the space.", "Our own script averages the atoms' charges, and gives any maximum of the density on a bond between two like atoms of a non-metal or metalloid to those atoms.", "Electrons between the atoms, as in an electride, count as an atom's unless the density has a maximum there.", "The remaining notes are on the crystal's structure and ground state.", "A real form can lie above another if it is made at high pressure or temperature. DFT can also misrank two forms, as r²SCAN puts rutile above anatase, and hcp Co above bcc."], "values": {"mean_charges_e": {"La": 0.0}, "mean_basin_volumes_Å3": {"La": 36.9}}, "structure": {"cell": {"a": 5.286}, "sites": [["La", "4a", 0, 0, 0]], "relaxed_in": "r²SCAN", "starting_structure": "a measured one from the Crystallography Open Database"}, "ground_state": {"method": "r²SCAN", "program": "our DFT code", "energy_above_hull_meV_per_atom": 12, "magnetic_order": "none"}, "notes_on_the_results": {"notes": ["The remaining notes are on the crystal's structure and ground state.", "Another structure of this formula, a measured one (COD 9008525) in space group P6_3/mmc, lies 11 meV per atom below the crystal."]}, "run_times": {"this_property": ["Our DFT code, r²SCAN single point with Bader charges (1 atom, 18×18×18 k-mesh): 4 s on 4 vCPUs (AMD EPYC)."]}}